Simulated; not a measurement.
{"formula": "MgCr2SnSe6", "space_group": "R3", "property": "electronic permittivity and Born charges", "method": {"name": "HSE06 perturbation theory, with the ions held, on the structure from r²SCAN, in its magnetic order", "program": "dft", "known_error": "In our tests of HSE06 on 15 magnetic insulators, beside four in which it gave no value or didn't finish, the electronic permittivity was typically 6% from the measured one, and no crystal's mean error was much over 10%, except in two compounds of Eu, whose values were 20 and 51% too high."}, "notes": ["The indices and the reflectance, at normal incidence, hold well below the gap and above the vibrations, and the polarisability is by Clausius and Mossotti's relation. A single permittivity is a mean over directions, and the single index and the reflectance follow from the mean electronic permittivity. The principal indices are listed lowest first, and the birefringence is their spread.", "Tensors have x along a and y in the plane of a and b, and a Born tensor is that of the atom at its site's listed position, with a row for each direction of the field. An element's sites are numbered in the structure's order.", "The structure's stability wasn't tested in HSE06.", "The values leave out spin–orbit coupling.", "The remaining notes are on the crystal's structure and ground state.", "With spin–orbit coupling a gap in r²SCAN is usually too narrow, so it needn't be nearer the real one than the gap without.", "r²SCAN can choose the wrong magnetic order, or give one to a crystal that really has none."], "caution": "Some of these results are doubtful; see the notes after them.", "structure": {"cell": {"a": 6.59, "c": 17.684}, "sites": [["Mg", "3a", 0, 0, 0], ["Cr", "3a", 0, 0, 0.2018], ["Cr", "3a", 0, 0, 0.7013], ["Sn", "3a", 0, 0, 0.5048], ["Se", "9b", 0.0403, 0.3481, 0.2746], ["Se", "9b", 0.0426, 0.6879, 0.7731]], "relaxed_in": "r²SCAN", "starting_structure": "a calculated one from the Alexandria database"}, "values": {"electronic_permittivity": 11.6, "refractive_index": 3.41, "principal_refractive_indices": [3.387, 3.387, 3.454], "birefringence": 0.067, "reflectance_below_the_gap": 0.299, "electronic_polarisability_Å3_per_formula_unit": 41.3, "electronic_permittivity_tensor": [[11.5, 0, 0], [0, 11.5, 0], [0, 0, 11.9]], "born_charges_e": [{"site": "Mg", "mean": 2.38, "tensor": [[2.35, -0.37, 0], [0.37, 2.35, 0], [0, 0, 2.44]]}, {"site": "Cr1", "mean": 2.42, "tensor": [[2.35, 0.72, 0], [-0.72, 2.35, 0], [0, 0, 2.56]]}, {"site": "Cr2", "mean": 2.58, "tensor": [[2.24, -0.43, 0], [0.43, 2.24, 0], [0, 0, 3.27]]}, {"site": "Sn", "mean": 4.34, "tensor": [[4.38, -0.07, 0], [0.07, 4.38, 0], [0, 0, 4.26]]}, {"site": "Se1", "mean": -1.83, "tensor": [[-1.28, 0.15, 0.28], [-0.15, -2.21, -0.63], [0.62, -0.86, -2.01]]}, {"site": "Se2", "mean": -2.08, "tensor": [[-2.2, 0.28, -0.42], [0.49, -1.87, 0.77], [-0.52, 1.12, -2.17]]}]}, "ground_state": {"method": "r²SCAN", "program": "dft", "energy_above_hull_meV_per_atom": 82, "magnetic_order": "ferromagnetic"}, "notes_on_the_results": {"notes": ["Where the gap without exact exchange is narrow or closed, as it is here, HSE06's electronic permittivity can be far off.", "The remaining notes are on the crystal's structure and ground state.", "Without a U, the gap in r²SCAN of a compound with moments on an open d shell can be several times too narrow."]}, "run_times": {"this_property": ["HSE06 single point (10 atoms, 50 k-points, spin-polarised): 74 s on 16 vCPUs (Intel Xeon).", "HSE06 DFPT permittivity and Born charges with their ground state (10 atoms, 50 k-points, further k-points of its own for the field's response, spin-polarised): 29 min on 32 vCPUs (Intel Xeon).", "Together these used 16 vCPU-hours."]}}